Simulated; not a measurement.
{"formula": "Fr2Se2", "space_group": "Immm", "property": "refractive index and optical absorption", "method": {"name": "r²SCAN+rVV10 by independent particles, moved to HSE06's gap, without excitons, local fields, phonons or spin–orbit coupling", "program": "dft", "known_error": "In our tests on 54 crystals with direct gaps over 1.2 eV, it missed the refractive index measured below the gap by 3% on average, while Abbe numbers were about a quarter too high, and absorption near the edge was often only half the measured."}, "notes": ["Local fields, which are strong in a molecule or a molecular ion, would lower the index most along its bonds, and can halve the birefringence.", "The onsets share the error of HSE06's gap. In our tests on 150 semiconductors to which it gave 1 to 4 eV, HSE06 missed the measured gap by 0.3 eV on average, and was up to about 1 eV too narrow in ionic ones.", "Coordinates of k are in the reciprocal axes of the conventional cell.", "The remaining notes are on the crystal's structure and ground state.", "Nearly all the compounds of Fr from which the hull is built are copies of like elements' compounds, so a missing competing phase is likelier than usual.", "The gap in r²SCAN+rVV10 is typically 20 to 30% too narrow, by our tests."], "values": {"refractive_index_at_long_wavelengths": 1.88, "electronic_permittivity": 3.53, "refractive_index_at_589_nm": 1.97, "refractive_index_at_589_nm_by_polarisation": {"along a": 1.88, "along b": 2.11, "along c": 1.9}, "birefringence_at_long_wavelengths": 0.205, "birefringence_at_589_nm": 0.227, "abbe_number": null, "onset_of_direct_absorption_at_1_per_μm_eV": 2.47, "onset_above_band_gap_eV": 0.47, "onset_of_direct_absorption_at_10_per_μm_eV": 4.24, "direct_absorption_at_589_nm_per_μm": 0, "efficiency_of_an_ideal_solar_cell_0.5_μm_thick_by_direct_absorption_percent": 10.3}, "structure": {"cell": {"a": 5.34, "b": 7.809, "c": 9.468}, "sites": [["Fr", "4i", 0, 0, 0.2647], ["Se", "4g", 0, 0.3467, 0]], "relaxed_in": "r²SCAN+rVV10", "starting_structure": "a guess, made by putting other elements into another crystal's structure, with its cell estimated from like compounds, by learned potentials and a fit to DFT's volumes"}, "ground_state": {"method": "r²SCAN+rVV10", "program": "dft", "energy_above_hull_meV_per_atom": 37, "magnetic_order": "none"}, "notes_on_the_results": {"notes": ["Every transition is moved up by 0.68 eV, which makes the least direct gap 2.28 eV, as in HSE06. The band gap in HSE06 is 2.00 eV, and without phonons nothing is absorbed between the two.", "The transition across r²SCAN+rVV10's least direct gap, at a point near k = (0, 0.33, 0), is weak: its Kane energy 2|p|²/m is 0.10 eV, as a mean over polarisations (0.00 along a, 0.00 along b and 0.30 along c). No transition at that point up to 3.0 eV higher has a mean Kane energy of 1 eV.", "Some polarisation reaches 1 per μm at 2.32 eV, and at 2.65 eV all of them do, a spread of 0.33 eV. By axis, it is first reached at 2.45 eV along a, 2.65 eV along b and 2.32 eV along c.", "Up to 9 eV, the mean ε₂, smoothed by 0.1 eV, has peaks of 0.44 at 3.2 eV and 7.7 at 6.2 eV.", "The mean index rises by 0.0867 from 656 to 486 nm, for an Abbe number of 11.2, which doesn't count, since the crystal absorbs at or near those wavelengths.", "Sunlight (AM1.5G) offers 14.7 mA/cm² above the band gap of 2.00 eV, of which a film 500 nm thick on a mirror, with no reflection at its front, absorbs 6.7 by direct transitions. With only the radiative loss of a perfect absorber with that gap, a film's efficiency would be 10.3%.", "The remaining notes are on the crystal's structure and ground state.", "The crystal lies 37 meV per atom above another structure of this formula, one built by analogy with a form of CsTe, in space group Pbam."]}, "run_times": {"this_property": ["HSE06 single point with band energies (4 atoms, 75 k-points, bands at 4 k-points): 20 s on 16 vCPUs (AMD EPYC).", "r²SCAN+rVV10 single point with independent-particle optics, 2 runs (4 atoms, 96 k-points): 26 s (1 k-point for the optics, 11 empty bands) and 94 s (33 empty bands, k·p interpolation between the k-points) on 4 vCPUs.", "Together these used 13 vCPU-minutes."]}}